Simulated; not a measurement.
{"formula": "Y8P3NSe4", "space_group": "R-3m", "property": "plasma frequency and Fermi velocity", "method": {"name": "r²SCAN", "program": "The DFT code and BoltzTraP2 26.3.1", "known_error": "In our tests on 28 metals, its plasma frequencies missed the measured ones by 13% in the median and were mostly too high, most of all in the magnets Fe and FeSn, at 1.7 and 2.6 times the measured."}, "notes": ["BoltzTraP2 interpolated the bands from 489 irreducible k-points. The sums over the Fermi surface are at 300 K, without spin–orbit coupling. The plasma frequency is Drude's, unscreened. All electrons are taken to have one mean free path λ, which isn't calculated. Correlations that make electrons heavier are left out."], "structure": {"cell": {"a": 7.895, "c": 19.884}, "sites": [["Y", "6c", 0, 0, 0.243], ["Y", "18h", 0.157, 0.843, 0.5721], ["P", "9d", 0.5, 0, 0.5], ["N", "3b", 0, 0, 0.5], ["Se", "3a", 0, 0, 0], ["Se", "9e", 0.5, 0, 0]], "relaxed_in": "r²SCAN", "starting_structure": "a calculated one from the Alexandria database"}, "values": {"plasma_frequency_eV": 3.43, "rms_fermi_velocity_1e5_m_per_s": 6.04, "resistivity_times_mean_free_path_1e-16_ohm_m2": 26.6, "lowest_plasma_frequency_eV": 2.67, "highest_plasma_frequency_eV": 3.75, "resistivity_times_mean_free_path_along_best_axis_1e-16_ohm_m2": 22.5, "resistivity_times_mean_free_path_along_worst_axis_1e-16_ohm_m2": 41.6}, "ground_state": {"method": "r²SCAN", "program": "dft", "energy_above_hull_meV_per_atom": 58, "magnetic_order": "none"}, "notes_on_the_results": {"notes": ["The plasma frequency is 3.75 eV in the ab plane and 2.67 along c, with a root mean square of 3.43. On their own k-mesh, these sums have 0.28 states per eV and atom at the Fermi level.", "The resistivity times λ is 22.5 × 10⁻¹⁶ Ω m² in the ab plane and 41.6 along c, with a harmonic mean of 26.6."]}, "run_times": {"this_property": ["r²SCAN single point with band energies, 7 runs (16 atoms, 5×5×5 k-mesh): from 11 s (bands at 32 k-points) to 43 s (bands at 489 k-points) on 16 vCPUs (AMD EPYC), summing to 2.9 min.", "BoltzTraP2, band interpolation and Boltzmann transport, 4 runs (16 atoms): from 5 s (5 bands, 32 irreducible k-points) to 6 s (4 bands, 489 irreducible k-points) on 4 vCPUs (AMD EPYC), summing to 21 s.", "Together these used 48 vCPU-minutes."]}}